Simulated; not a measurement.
{"formula": "RhIrCuGe", "space_group": "F-43m", "property": "Bader charges", "method": {"name": "r²SCAN, with Bader's analysis of the density", "program": "our DFT code", "known_error": "In our tests on over 100 crystals, our DFT code's and VASP's mean charges of an element differed by 0.01 e in the median, and by about 0.3 e at most, in perchlorates, where our DFT code's match a calculation with all the electrons."}, "notes": ["A Bader charge is not an oxidation state: in a salt it's usually smaller, and in an alloy it also counts how the atoms share the space.", "Our own script averages the atoms' charges, and gives any maximum of the density on a bond between two like atoms of a non-metal or metalloid to those atoms.", "Electrons between the atoms, as in an electride, count as an atom's unless the density has a maximum there.", "The values leave out spin–orbit coupling."], "values": {"mean_charges_e": {"Rh": -0.29, "Ir": -0.67, "Cu": 0.32, "Ge": 0.64}, "mean_basin_volumes_Å3": {"Rh": 14.6, "Ir": 17.1, "Cu": 9.7, "Ge": 11.3}}, "structure": {"cell": {"a": 5.953}, "sites": [["Rh", "4a", 0, 0, 0], ["Ir", "4b", 0.5, 0.5, 0.5], ["Cu", "4c", 0.25, 0.25, 0.25], ["Ge", "4d", 0.75, 0.75, 0.75]], "relaxed_in": "r²SCAN", "starting_structure": "a calculated one from the Alexandria database"}, "ground_state": {"method": "r²SCAN", "program": "our DFT code", "energy_above_hull_meV_per_atom": 33, "magnetic_order": "none"}, "run_times": {"this_property": ["Our DFT code, r²SCAN single point with Bader charges (4 atoms, 16×16×16 k-mesh): 20 s on 4 vCPUs (AMD EPYC)."]}}